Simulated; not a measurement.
{"formula": "Sr3CaTi4O12", "space_group": "C2", "property": "relaxed structure and formation energy", "method": {"name": "r²SCAN", "program": "dft", "known_error": "On oxides and halides in our tests, it missed measured formation enthalpies by 0.07 eV per atom and volumes by 1% on average. Its competing phases and elements may have used any of our builds. Put on one zero, their energies agreed within 0.13 meV per atom in nine of ten, but about one magnetic run in fifty ended in another state."}, "notes": ["A learned potential took the relaxation's first steps, and DFT finished it. No distortion of lower symmetry was looked for, except any that an order of spins or orbitals brings, so the crystal may be unstable against one.", "The hull is built from a list of measured and predicted phases of these elements, in the same method. Most of those were relaxed by a learned potential and then loosely by DFT, which in a few left the potential's cell as it was.", "In our tests the cohesive energies of 22 transition metals missed by 0.4 eV per atom on average, and a compound carries its elements' errors in proportion.", "A label such as Sr1 counts that element's sites, in the structure's order.", "The formation energy is relative to fcc Sr (ferromagnetic in r²SCAN, unlike the real metal; the moments lower that metal by about 8 meV per Sr atom), fcc Ca, ω-Ti (lower in r²SCAN than its usual form) and O₂ molecules.", "Our list of phases has no other structure of this formula, so none was compared.", "The relaxed crystal is itself among the listed phases, one from the Materials Project.", "The gap in r²SCAN is typically 20 to 30% too narrow, by our tests."], "caution": "Some of these results are doubtful; see the notes after them.", "values": {"formation_energy_eV_per_atom": -3.442, "energy_above_hull_meV_per_atom": 10, "cohesive_energy_eV_per_atom": 6.46, "band_gap_eV": 2.52, "density_g_per_cm3": 4.85, "volume_Å3_per_atom": 11.76, "magnetic_order": "none", "dimensions_of_bonding": 3, "is_polar": true, "nearest_neighbours_Å": {"Ti–O": 1.91, "Ca–O": 2.46, "Sr–O": 2.5}, "neighbours": {"Sr1 and Sr2": "12 O at 2.50 to 3.02 Å [SrO₁₂ cuboctahedron]", "Ca": "12 O at 2.46 to 3.04 Å [CaO₁₂ cuboctahedron]", "Ti1 and Ti2": "6 O at 1.91 to 2.01 Å [TiO₆ octahedron, angles 83 to 94°]", "O1 and O6": "2 Ti at 1.91 to 2.01 Å (171° apart) and 4 Sr at 2.58 to 2.94 Å", "O2 and O5": "2 Ti at 1.91 to 2.01 Å (162 to 163° apart), 2 Ca (1 at 2.46 to 2.48 and 1 at 3.04 Å) and 2 Sr at 2.68 to 2.84 Å", "O3 and O7": "2 Ti at 1.91 to 2.01 Å (163 to 168° apart), 1 Ca at 2.56 to 2.76 Å and 3 Sr at 2.50 to 3.02 Å", "O4": "2 Ti at 1.91 and 2.00 Å (169° apart), 3 Sr (2 at 2.63 and 1 at 2.88 Å) and 1 Ca at 2.89 Å"}, "shortest_distances_of_other_pairs_Å": {"Sr–Ti": 3.34, "Ca–Ti": 3.34, "Sr–Ca": 3.86, "Ti–Ti": 3.86, "Sr–Sr": 3.87}, "lowest_mixture_of_other_formulas": [{"formula": "SrTiO3", "space_group": "I4/mcm", "share_of_atoms": 0.75, "formation_energy_eV_per_atom": -3.454, "structure_is_from": "the Materials Project"}, {"formula": "CaTiO3", "space_group": "Pnma", "share_of_atoms": 0.25, "formation_energy_eV_per_atom": -3.447, "structure_is_from": "the Materials Project"}], "energy_above_that_mixture_meV_per_atom": 10}, "structure": {"cell": {"a": 9.505, "b": 5.522, "c": 9.495, "beta": 109.28}, "sites": [["Sr", "2a", 0, 0, 0], ["Sr", "4c", 0.2499, 1.0025, 0.7498], ["Ca", "2b", 0, 0.4925, 0.5], ["Ti", "4c", 0.1251, 0.4971, 0.873], ["Ti", "4c", 0.1259, 0.9956, 0.3763], ["O", "2a", 0, 0.4681, 0], ["O", "2b", 0, 0.9411, 0.5], ["O", "4c", 0.0133, 0.2571, 0.7363], ["O", "4c", 0.0134, 0.7553, 0.2415], ["O", "4c", 0.2271, 0.2718, 0.5088], ["O", "4c", 0.2398, 0.761, 0.0085], ["O", "4c", 0.25, 0.5491, 0.7489]], "relaxed_in": "r²SCAN", "before_relaxation": {"source": "a calculated one from the Materials Project", "space_group": "C2", "cell": {"a": 9.596, "b": 5.568, "c": 9.599, "beta": 109.29}, "sites": [["Sr", "2a", 0, 0, 0], ["Sr", "4c", 0.2497, 0.9992, 0.7494], ["Ca", "2b", 0, 0.4954, 0.5], ["Ti", "4c", 0.1247, 0.4988, 0.8731], ["Ti", "4c", 0.1255, 0.9974, 0.3767], ["O", "2a", 0, 0.4649, 0], ["O", "2b", 0, 0.9351, 0.5], ["O", "4c", 0.0101, 0.2554, 0.735], ["O", "4c", 0.0098, 0.7535, 0.2397], ["O", "4c", 0.2301, 0.2611, 0.5098], ["O", "4c", 0.2428, 0.7505, 0.0092], ["O", "4c", 0.2494, 0.5396, 0.7483]]}}, "notes_on_the_results": {"notes": ["Through its 12 O, Sr1 shares faces with 6 Sr and 8 Ti, and corners with 6 Sr and 6 Ca. Through its 12 O, Sr2 shares faces with 3 Sr, 3 Ca and 8 Ti, and corners with 12 Sr. Through its 12 O, Ca shares faces with 6 Sr and 8 Ti, and corners with 6 Sr and 6 Ca. Through its 6 O, Ti1 shares faces with 7 Sr and 1 Ca, and corners with 6 Ti (Ti–O–Ti 163 to 171°). Through its 6 O, Ti2 shares faces with 5 Sr and 3 Ca, and corners with 6 Ti (Ti–O–Ti 162 to 169°).", "No moments survive from a start with parallel spins.", "Whether the band gap is direct is left open, since the calculated cell is nearly 4 copies of a smaller one, whose bands it folds together."]}, "run_times": {"relaxation_and_ground_state": ["The learned potential PET-MAD, first guess at the structure, which DFT may not use (20 atoms): 9 s on 4 vCPUs (Intel Xeon).", "r²SCAN single point (20 atoms, 48 k-points, spin-polarised): 54 s on 4 vCPUs (Intel Xeon).", "r²SCAN single point (20 atoms, 192 k-points): 16 s on 16 vCPUs (AMD EPYC).", "r²SCAN relaxation (20 atoms, 48 k-points, 7 steps): 22 s on 4 vCPUs (Intel Xeon 6975P-C).", "r²SCAN single point with band energies (20 atoms, 48 k-points, bands at 79 k-points): 17 s on 16 vCPUs (AMD EPYC).", "r²SCAN single point with band energies (20 atoms, 48 k-points, bands at 16 k-points): 32 s on 4 vCPUs (AMD EPYC).", "Together these used 17 vCPU-minutes."]}}